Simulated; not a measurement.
{"formula": "AgZn2F5", "space_group": "Cmcm", "property": "large polarons", "method": {"name": "r²SCAN, by Fröhlich's model and Feynman's solution of it, from the band masses, the Born charges and the vibrations at Γ", "program": "dft", "known_error": "In our tests on six simple semiconductors and halides, the electrons' coupling lay within 20% of the value that follows from measurements in five (listed by Devreese, arXiv:cond-mat/0004497) and was half of it in CuCl (whose measured phonon we took from memory), and holes, edges of d or f bands and compounds of Pb, Bi or Po weren't tested."}, "notes": ["Masses are in electron masses, at the polar phonons' energy from each band edge, and α is the Fröhlich coupling. The model leaves out short-range forces, which can trap a carrier whatever its α.", "Here k is in the reciprocal vectors of the cell that is given.", "The remaining notes are on the crystal's structure and ground state.", "r²SCAN puts Cu's and Ag's filled d levels too high, so such a compound's gap is typically 1 to 2 eV too narrow, and can close."], "caution": "Some of these results are doubtful; see the notes after them.", "values": {"electron_frohlich_coupling": 3.29, "electron_polaron_binding_meV": 145, "electron_polaron_mass_m_e": 0.95, "hole_frohlich_coupling": null, "hole_polaron_binding_meV": null, "hole_polaron_mass_m_e": null, "mean_longitudinal_polar_phonon_meV": 42}, "structure": {"cell": {"a": 3.978, "b": 10.273, "c": 10.075}, "sites": [["Ag", "4c", 0, 0.0649, 0.25], ["Zn", "8f", 0, 0.3576, 0.061], ["F", "4c", 0, 0.3036, 0.25], ["F", "8f", 0, 0.1742, 0.5335], ["F", "8f", 0, 0.4533, 0.6162]], "relaxed_in": "r²SCAN", "starting_structure": "a calculated one from the Alexandria database"}, "ground_state": {"method": "r²SCAN", "program": "dft", "energy_above_hull_meV_per_atom": 34, "magnetic_order": "none"}, "notes_on_the_results": {"notes": ["ε∞ is 2.59 and ε₀ is 7.88, and 1/ε∞ − 1/ε₀, as a mean over directions, is 0.259. The longitudinal polar modes that screen most lie between 18 and 59 meV. One mean stands for them only roughly.", "Electrons, at Γ: the conductivity mass is 0.47, and α uses ⟨√m⟩² = 0.47. Summed over the polar modes, α is 3.29, and with a mean phonon of 42 meV the length √(ħ/2mω) is 13.9 Å. The polaron is bound by 145 meV, and its mass is 0.95.", "Holes, at Γ: the conductivity mass is 4.2, and α uses ⟨√m⟩² = 7.8. Summed over the polar modes, α is 13.58, and with a mean phonon of 42 meV the length √(ħ/2mω) is 3.4 Å. The polaron is bound by 936 meV, and its mass is 20000. With the band's anisotropy, the coupling is taken to add to the polaron's mass as α = 22.62 would in a round band. By direction and band, the masses run from about 1.7 to 170 or more, so one mass stands for them only roughly. The polaron's binding and mass are unsure, since so strongly coupled a carrier may well trap itself and hop, which a large polaron's model doesn't describe. None of these numbers for the holes counts as a value, since in r²SCAN another valley at a point near k = (0, 0.66, 0), or a flat stretch of the band, lies within 0.05 eV of their edge, and the model leaves that out."]}, "run_times": {"this_property": ["r²SCAN DFPT Γ-point phonons, permittivity and Born charges with their ground state (16 atoms, 80 k-points, further k-points of its own for the field's response): 46 s on 16 vCPUs (AMD EPYC).", "r²SCAN single point with band energies, 3 runs (16 atoms, 48 k-points): from 6 s (bands at 7 k-points) to 19 s (bands at 56 k-points) on 4 vCPUs (Intel Xeon), summing to 32 s.", "Together these used 14 vCPU-minutes."]}}